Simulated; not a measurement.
{"formula": "K3Cr(PO4)2", "space_group": "C2/m", "property": "altermagnetism and spin splitting", "method": {"name": "r²SCAN+U (U = 1 eV on Cr)", "program": "dft", "known_error": "Its classing of a given order agreed with a second analysis for all 137 antiferromagnets in our tests, so it is as sure as the calculated order and structure."}, "notes": ["In the calculated order, spins are opposed in half of the Cr–Cr pairs at 5.23 Å and in all at 5.31 Å. The real crystal's pattern can be another.", "The remaining notes are on the crystal's structure and ground state.", "In our tests on oxides, the gap in r²SCAN with a U missed measured ones by 0.5 eV on average, and was about as often too wide as too narrow.", "r²SCAN+U can choose the wrong magnetic order, or give one to a crystal that really has none."], "values": {"is_altermagnet": false, "largest_spin_moment_within_a_sphere_μB": 2.46}, "structure": {"cell": {"a": 9.001, "b": 5.31, "c": 7.736, "beta": 90.7}, "sites": [["K", "2a", 0, 0, 0], ["K", "4i", 0.3076, 0, 0.2311], ["Cr", "2c", 0, 0, 0.5], ["P", "4i", 0.3468, 0, 0.7021], ["O", "4i", 0.2127, 0, 0.5781], ["O", "4i", 0.2975, 0, 0.8895], ["O", "8j", 0.0551, 0.262, 0.3261]], "relaxed_in": "r²SCAN+U (U = 1 eV on Cr)", "starting_structure": "a calculated one, made by putting other elements into a structure from the Materials Project or the Crystallography Open Database and relaxing it with the learned potential PET-OMat"}, "ground_state": {"method": "r²SCAN+U", "program": "dft", "energy_above_hull_meV_per_atom": 0, "magnetic_order": "antiferromagnetic"}, "notes_on_the_results": {"notes": ["It isn't an altermagnet, since a translation takes one spin's atoms to the other's, which makes the two spins' bands the same at every k-point. None of the orders that were searched is one."]}}